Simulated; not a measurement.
{"formula": "Na3Ag3CuF8", "space_group": "C2/m", "property": "magnetic ordering temperature, exchange couplings and magnons", "method": {"name": "r²SCAN+U (U = 3 eV on Cu) fit to collinear orders' energies, with a classical Monte Carlo", "program": "The DFT code and UppASD 6.0.2", "known_error": "Our tests had too few crystals with such spins to give its error."}, "notes": ["These values belong to the calculated collinear order, which may well not be the real one, and another order would have others.", "The couplings are from the energies of collinear orders, with the relaxed crystal held. 10 runs were made, in cells of up to 30 atoms. The k-meshes have 24 points.", "The Curie–Weiss temperature is much rougher than an ordering temperature, and can have the wrong sign where couplings compete.", "With the same couplings, quantum spins S would have mean-field and Curie–Weiss temperatures (S + 1)/S times as large as these classical ones.", "With a U the couplings and magnons may still be too strong. Classical spins order too low, which can hide that in the temperature.", "The remaining notes are on the crystal's structure and ground state.", "In our tests on five chlorides and bromides, the gap in r²SCAN with a U was up to 1.5 eV too narrow. We have tested no fluoride, whose gap may be several eV too narrow.", "r²SCAN+U can choose the wrong magnetic order, or give one to a crystal that really has none.", "Where Cu is beyond divalent, the gap and the moments can be false: r²SCAN with a U gave both to LaCuO₃, whose films are paramagnetic metals (Wang et al., arXiv:2504.07369, 2025)."], "caution": "Some of these results are doubtful; see the notes after them.", "values": {"curie_temperature_K": null}, "structure": {"cell": {"a": 11.3, "b": 6.447, "c": 6.776, "beta": 121.59}, "sites": [["Na", "2a", 0, 0, 0], ["Na", "4e", 0.25, 0.25, 0], ["Ag", "2d", 0, 0.5, 0.5], ["Ag", "4f", 0.25, 0.25, 0.5], ["Cu", "2b", 0, 0.5, 0], ["F", "4i", 0.2352, 0, 0.2144], ["F", "4i", 0.2655, 0, 0.7738], ["F", "8j", 0.0132, 0.2871, 0.811]], "relaxed_in": "r²SCAN+U (U = 3 eV on Cu)", "starting_structure": "a calculated one from the Alexandria database"}, "ground_state": {"method": "r²SCAN+U", "program": "dft", "energy_above_hull_meV_per_atom": 29, "magnetic_order": "ferromagnetic", "kind_of_order_is_decided_in_this_method": false}, "notes_on_the_results": {"notes": ["Without a U, this fit gave KCuF₃ five times its measured temperature, so with spins on Cu none of the figures below is given as a value.", "They are fitted to E = −Σ J e·e over pairs of unit vectors, so a positive J favours parallel spins. There are 5 couplings, out to 9.4 Å, which take in those of longer bonds. They have as many terms as there are energies, so nothing tests the fit. The spins are Cu 1.0 μB, by the orders' net moments. One of the orders lies 0.16 meV per spin below the calculated order.", "The chief couplings in meV, each with the first atom's number of such neighbours: Cu–Cu −0.03 (2 at 6.45 Å), +0.01 (4 at 6.50 Å), −0.06 (2 at 6.78 Å), 0.00 (4 at 6.94 Å), 0.00 (4 at 9.35 Å).", "All of one atom's couplings add up to: Cu −0.14 meV.", "Cooled in UppASD, the model ends in a spiral or canted state, 0.16 meV per spin below this order. In that state the Cu–Cu pairs at 6.45 Å that are parallel in this order have a mean cosine of −1.00, and the Cu–Cu pairs at 6.78 Å that are parallel in this order have a mean cosine of −1.00.", "In a classical Monte Carlo (UppASD) the cooled state orders at 0.27 K, against 0.68 K in mean field. That state isn't the collinear order that was calculated. In one direction its order has next to no stiffness, since its layers or chains are hardly coupled or since couplings cancel, and a lone layer or chain of such spins never quite orders. So the Monte Carlo's figure is only an estimate: the temperature at which the order spreads across the finite sample that was simulated, or across one of its layers. Whether and where the real crystal orders would depend on its anisotropy and on quantum fluctuations, which are left out. The Curie–Weiss temperature is −0.56 K for these classical spins.", "The remaining notes are on the crystal's structure and ground state.", "The magnetic order is undecided, since the lowest states are too close to rank with confidence."]}, "run_times": {"this_property": ["r²SCAN+U single point, 10 runs (30 atoms, 24 k-points, spin-polarised): 17 to 48 s each on 16 vCPUs (Intel Xeon), summing to 4.2 min.", "UppASD, classical Heisenberg Monte Carlo temperature scan with the model's ground state (1 spin and 8 couplings per cell, supercells of some thousands of spins): 26 s on 16 vCPUs (Intel Xeon).", "Together these used 75 vCPU-minutes."]}}